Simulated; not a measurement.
{"formula": "Pb2AcFeO6", "space_group": "R3", "property": "orbital make-up of the electronic states", "method": {"name": "r²SCAN+U (U = 2.5 eV on Fe), with Löwdin's projections of the states", "program": "our DFT code", "known_error": "In our tests on eleven compounds of Cr to Ni, VASP's U, which acts on other orbitals than our DFT code's, gave the d states 1 to 9 points more of the valence edge, in one made the lowest empty state another band's, and moved the d states' centre up by up to 0.4 eV and the anion's p down by up to 0.6 in the five where those were compared, while another choice of orbitals often changes a share by 10 to 60% of itself."}, "notes": ["Our DFT code projects the states on free atoms' orbitals, made orthogonal by Löwdin's method, and our own script averages over energy, so counts and shares are approximate.", "A shell's centre is the mean energy of the middle 80% of its filled states, over all its element's atoms, and its marks are the means around their 10% and 90% points. Its count includes its share of the bonds, so a formally empty shell has one too.", "What a shell has below the lowest energy that is counted, as in the 2s bands of N, O and F, is left out, so its count can be short.", "Energies are from the valence-band top, and states are counted down to −12 eV, or −17 for Pb 6s. A shell may have gaps between its marks, so its centre is a mean and needn't be a level. Weight in a distant band can pull a mark far out, and the centre too.", "The U lowers the filled states of the shell that it acts on and raises the empty ones, so these figures depend on its size.", "The shares of the highest filled and the lowest empty state are means over any states that are degenerate with them. Those within 0.3 eV can differ, since a flatter band nearby can outweigh that state.", "The rest of the states lies in shells that aren't named, such as most elements' outer s, or in no orbital, as between the atoms. Most metals' empty p shells aren't projected on, so their neighbours' counts and shares take in part of that weight.", "The d shell of Ac is wide enough to take in part of the neighbours' states, so its weight in the filled states can be too high.", "The f shell of Ac is empty in the free atom, so its count is mixed in from other states, and its weight in the filled states depends much on the projection.", "These states are calculated without spin–orbit coupling, which would split Pb 6p.", "The remaining notes are on the crystal's structure and ground state.", "In our tests on oxides, the gap in r²SCAN with a U missed measured ones by 0.5 eV on average, and was about as often too wide as too narrow.", "r²SCAN+U can choose the wrong magnetic order, or give one to a crystal that really has none."], "structure": {"cell": {"a": 5.71, "c": 16.256}, "sites": [["Pb", "3a", 0, 0, 0], ["Pb", "3a", 0, 0, 0.4696], ["Fe", "3a", 0, 0, 0.6893], ["Ac", "3a", 0, 0, 0.2113], ["O", "9b", 0.0385, 0.7364, 0.6056], ["O", "9b", 0.0669, 0.3346, 0.7532]], "relaxed_in": "r²SCAN+U (U = 2.5 eV on Fe)", "starting_structure": "a calculated one from the Alexandria database"}, "values": {"filled_shells": {"Pb 6s": {"electrons_per_atom": 1.3, "centre_eV": -6.76, "lower_mark_eV": -8.1, "upper_mark_eV": -1.0}, "Pb 6p": {"electrons_per_atom": 0.9, "centre_eV": -3.5, "lower_mark_eV": -4.8, "upper_mark_eV": -2.0}, "Fe 3d": {"electrons_per_atom": 5.6, "centre_eV": -6.05, "lower_mark_eV": -7.0, "upper_mark_eV": -2.2}, "Ac 6d": {"electrons_per_atom": 1.1, "centre_eV": -3.58, "lower_mark_eV": -7.4, "upper_mark_eV": -1.6}, "Ac 5f": {"electrons_per_atom": 0.5, "centre_eV": -3.16, "lower_mark_eV": -7.2, "upper_mark_eV": -1.3}, "O 2p": {"electrons_per_atom": 4.9, "centre_eV": -2.62, "lower_mark_eV": -5.1, "upper_mark_eV": -1.0}}, "shares_within_0.3_eV_of_the_valence_band_top_percent": {"O 2p": 73, "Pb 6s": 18, "Fe 3d": 4, "Pb 6p": 1, "Ac 6d": 1, "the rest": 3}, "shares_within_0.3_eV_of_the_conduction_band_bottom_percent": {"Fe 3d": 35, "O 2p": 28, "Pb 6s": 22, "Pb 6p": 6, "Ac 5f": 1, "Ac 6d": 1, "the rest": 7}, "shares_of_the_highest_filled_state_percent": {"O 2p": 77, "Pb 6s": 18, "Fe 3d": 2, "the rest": 2}, "shares_of_the_lowest_empty_state_percent": {"O 2p": 29, "Fe 3d": 26, "Pb 6s": 23, "Pb 6p": 11, "Ac 5f": 2, "the rest": 9}}, "ground_state": {"method": "r²SCAN+U", "program": "our DFT code", "energy_above_hull_meV_per_atom": 163, "magnetic_order": "antiferromagnetic"}, "run_times": {"this_property": ["Our DFT code, r²SCAN+U single point with density of states (20 atoms, 75 k-points, 660-point k-mesh for the density of states, spin-polarised): 6.6 min on 16 vCPUs (Intel Xeon)."]}}